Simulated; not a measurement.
{"formula": "NaHoS2", "space_group": "R-3m", "property": "refractive index and optical absorption", "method": {"name": "r²SCAN by independent particles, moved to HSE06's gap, without excitons, local fields, phonons or spin–orbit coupling", "program": "our DFT code"}, "notes": ["The 4f electrons of Ho are held in the core, so every transition from or to them is missing, and the real crystal can absorb light below these onsets.", "The onsets share the error of HSE06's gap. In our tests on six semiconductors with 4f electrons in the core, HSE06's gap was narrower than the measured one, mostly an edge of absorption, by 0.35 eV on average and by up to 0.6.", "Coordinates of k are in the reciprocal axes of the conventional cell.", "The remaining notes are on the crystal's structure and ground state.", "Ho is calculated as trivalent, with its 4f electrons held in the core, so their moment and levels are left out. Its PAW file is pslibrary's, regenerated with an added f projector that was set by agreement with VASP.", "The gap in r²SCAN is usually too narrow, but the 4f levels that are left out, above all Pr's and Tb's, can really lie inside a wide gap, and make the real one narrower still."], "caution": "The crystal's structure or ground state is in some doubt; see the notes after the results.", "structure": {"cell": {"a": 3.949, "c": 19.832}, "sites": [["Na", "3a", 0, 0, 0], ["Ho", "3b", 0, 0, 0.5], ["S", "6c", 0, 0, 0.2424]], "relaxed_in": "r²SCAN", "starting_structure": "a measured one from the Crystallography Open Database"}, "values": {"refractive_index_at_long_wavelengths": 2.2, "electronic_permittivity": 4.85, "refractive_index_at_589_nm": 2.3, "refractive_index_at_589_nm_by_polarisation": {"across c": 2.35, "along c": 2.21}, "birefringence_at_long_wavelengths": 0.111, "birefringence_at_589_nm": 0.136, "abbe_number": 17, "onset_of_direct_absorption_at_1_per_μm_eV": 4.14, "onset_above_band_gap_eV": 0.92, "onset_of_direct_absorption_at_10_per_μm_eV": 4.19, "direct_absorption_at_589_nm_per_μm": 0, "efficiency_of_an_ideal_solar_cell_0.5_μm_thick_by_direct_absorption_percent": 0.0}, "ground_state": {"method": "r²SCAN", "program": "our DFT code", "energy_above_hull_meV_per_atom": 0, "magnetic_order_without_4f_moments": "none"}, "notes_on_the_results": {"notes": ["Every transition is moved up by 0.61 eV, which makes the least direct gap 4.14 eV, as in HSE06. The band gap in HSE06 is 3.22 eV, and without phonons nothing is absorbed between the two.", "The transition across r²SCAN's least direct gap, at the zone-boundary point k = (0, 0.5, 1), is allowed: its Kane energy 2|p|²/m is 2.57 eV, as a mean over polarisations (3.9 across c and 0.00 along c). Another strong transition lies only 0.04 eV higher, and isn't counted.", "The polarisations' onsets lie close together: their spread, from where one reaches 1 per μm to where all do, is 0.01 eV.", "Up to 11 eV, the mean ε₂, smoothed, has peaks of 8.9 at 4.7 eV and 9.6 at 7.5 eV.", "The remaining notes are on the crystal's structure and ground state.", "Learned potentials relaxed some other structures of this formula and put them higher, and DFT didn't calculate them, so one may still be lower."], "on_the_method": {"known_error": "We have no test with 4f electrons held in the core, and in our tests on 54 other crystals with direct gaps over 1.2 eV, it missed the refractive index measured below the gap by 3% on average."}}, "run_times": {"this_property": ["Our DFT code, HSE06 single point with band energies (4 atoms, 108 k-points, bands at 2 k-points): 17 s on 16 vCPUs (AMD EPYC).", "Our DFT code, r²SCAN single point with independent-particle optics, 2 runs (4 atoms, 196 k-points): 4 s (1 k-point for the optics, 15 empty bands) and 30 s (23 empty bands) on 4 vCPUs (AMD EPYC).", "Together these used 6.8 vCPU-minutes."]}}